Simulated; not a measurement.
{"formula": "La8SiP3Cl4", "space_group": "R-3m", "property": "optical response and colour of a metal", "method": {"name": "r²SCAN+rVV10", "program": "dft", "known_error": "In our tests on 21 metals, its reflectance near 633 nm missed the measured one by 4 percentage points in the median, but by 19 to 28 in copper, TiN and AuAl₂, and in an earlier test by 38 in VN."}, "notes": ["The spectrum is that of independent particles, without local fields or spin–orbit coupling. The free electrons' damping isn't calculated, but taken as 0.1 eV. The transitions between bands are smeared by 0.1 eV, and their lifetimes, which would smooth peaks and dips, are left out.", "A reflectance is a flat surface's at normal incidence, and the colour is that of its mirror reflection in daylight. They and ε are means over polarisations. The film is free-standing and has that mean ε, and the sunlight is AM1.5G. The sphere is far smaller than the wavelength, and a value for a range is a mean over photon energy. The dip is the lowest clear local minimum from 390 to 750 nm, and its place is only rough.", "r²SCAN+rVV10 misplaces the f levels of La, so the transitions from or to them are unreliable.", "The lowest plasmon is taken as the first energy at which ε₁ rises through zero with an ε₂ under 2, or under 5 if that zero is sharp. The strongest peak of energy loss can lie far higher. Over 8 eV ε₁ often grazes zero, so the plasmon can be many eV wide, and another zero could have counted. Its energy hasn't been tested against measurement."], "structure": {"cell": {"a": 8.492, "c": 20.785}, "sites": [["La", "6c", 0, 0, 0.2585], ["La", "18h", 0.1651, 0.8349, 0.5906], ["Si", "3a", 0, 0, 0], ["P", "9e", 0.5, 0, 0], ["Cl", "3b", 0, 0, 0.5], ["Cl", "9d", 0.5, 0, 0.5]], "relaxed_in": "r²SCAN+rVV10", "starting_structure": "a calculated one from the Alexandria database"}, "values": {"unscreened_plasma_energy_of_free_electrons_eV": 3.52, "least_unscreened_plasma_energy_over_polarisations_eV": 2.74, "polarisation_of_plasmon_and_onset": "across c", "lowest_plasmon_eV": 10.91, "interband_onset_eV": null, "reflectance_percent": {"450 nm": 19, "550 nm": 19, "633 nm": 26, "650 nm": 30}, "permittivity_at_633_nm": {"ε1": -0.05, "ε2": 3.4}, "dip_in_reflectance": {"wavelength_nm": 480, "reflectance_percent": 18}, "interband_ε2": {"0.5 eV": 27, "0.75 eV": 30, "1 eV": 11, "1.25 eV": 5.1, "1.5 eV": 3.0, "2 eV": 3.2, "3 eV": 5.0, "5 eV": 5.6}, "plasmonic_quality_−ε1/ε2_at_633_nm": 0.02, "colour_CIELAB": {"L*": 52, "a*": 8, "b*": 0, "C*": 8}, "sunlight_absorbed_by_an_opaque_piece_percent": 50, "daylight_through_a_10_nm_film_percent": 69, "width_of_hyperbolic_range_eV": 0.0, "absorption_of_a_small_sphere_in_water_um2_per_um3": {"400 to 700 nm": 21, "700 to 1350 nm": 21}, "mean_interband_ε2_from_800_to_2500_nm": 14}, "ground_state": {"method": "r²SCAN+rVV10", "program": "dft", "energy_above_hull_meV_per_atom": 0, "magnetic_order": "none"}, "notes_on_the_results": {"notes": ["The free electrons' plasma energy is 3.52 eV (3.9 across c and 2.7 along c). The plasmon is given for light polarised across c, where the crystal conducts best. That polarisation's ε₁ first rises through zero at 2.00 eV, but with an ε₂ of 3.1 that is too damped to count as a plasmon. With such a loss a zero counts only if its width is under a fifth of its energy, and this one's width is 0.74 eV. The lowest zero that is sharp, or has little loss, is the plasmon at 10.91 eV. By axis, the lowest plasmons are: none under 8 eV (a zero at 2.00 eV is too damped) across c and 5.94 eV (a zero at 0.47 eV is too damped) along c.", "Up to 8 eV, the mean ε₂ of the transitions between bands has local peaks of 6.5 at 3.3 eV and 7.6 at 4.6 eV. For light polarised across c, the ε₂ of the transitions between bands is already over 1 at 0.3 eV, the lowest energy that is looked at, so no onset is given. A clear window, in which it stays under 1 just above the plasmon, is looked for only where the plasmon lies under 5 eV.", "At 633 nm, by axis, ε is −0.33 + 3.2i across c and 0.51 + 3.8i along c. Depending on the polarisation, it reflects 27% across c and 24% along c, a contrast of 3 points.", "Between 0.5 and 5 eV, a small sphere of it in water absorbs with its most prominent peak at 1.58 eV, where its cross-section for each volume is 51 μm² per μm³ and ε is −3.5 + 3.0i for the polarisation that absorbs most. By 5 eV that cross-section has risen further, to 68. The sphere's plasmon needs ε₁ near −3.5 and a small ε₂.", "From 4.81 eV to 5.40 eV, ε₁ is negative for one polarisation and positive for another, and that is the widest of several such stretches. But to count as hyperbolic it has to be larger in size than ε₂ in both, and no such range is 0.05 eV wide. Within that stretch it comes nearest at 5.08 eV, where ε is 0.85 + 5.4i across c and −0.80 + 5.1i along c."]}, "run_times": {"this_property": ["r²SCAN+rVV10 single point with independent-particle optics (16 atoms, 5×5×5 k-mesh, 282 bands, k·p interpolation between the k-points): 81 s on 16 vCPUs (Intel Xeon)."]}}